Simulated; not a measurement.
{"formula": "TaRuRhPd", "space_group": "Pmmm", "property": "optical response and colour of a metal", "method": {"name": "r²SCAN", "program": "dft", "known_error": "In our tests on 21 metals, its reflectance near 633 nm missed the measured one by 4 percentage points in the median, but by 19 to 28 in copper, TiN and AuAl₂, and in an earlier test by 38 in VN."}, "notes": ["The spectrum is that of independent particles, without local fields or spin–orbit coupling. The free electrons' damping isn't calculated, but taken as 0.1 eV. The transitions between bands are smeared by 0.1 eV, and their lifetimes, which would smooth peaks and dips, are left out.", "A reflectance is a flat surface's at normal incidence, and the colour is that of its mirror reflection in daylight. They and ε are means over polarisations. The film is free-standing and has that mean ε, and the sunlight is AM1.5G. The sphere is far smaller than the wavelength, and a value for a range is a mean over photon energy.", "The lowest plasmon is taken as the first energy at which ε₁ rises through zero with an ε₂ under 2, or under 5 if that zero is sharp. The strongest peak of energy loss can lie far higher. Over 8 eV ε₁ often grazes zero, so the plasmon can be many eV wide, and another zero could have counted. Its energy hasn't been tested against measurement."], "structure": {"cell": {"a": 3.771, "b": 3.893, "c": 3.99}, "sites": [["Ta", "1a", 0, 0, 0], ["Ru", "1f", 0.5, 0.5, 0], ["Rh", "1d", 0.5, 0, 0.5], ["Pd", "1g", 0, 0.5, 0.5]], "relaxed_in": "r²SCAN", "starting_structure": "a calculated one from the Alexandria database"}, "values": {"unscreened_plasma_energy_of_free_electrons_eV": 5.3, "least_unscreened_plasma_energy_over_polarisations_eV": 4.68, "polarisation_of_plasmon_and_onset": "along c", "lowest_plasmon_eV": 9.8, "interband_onset_eV": null, "reflectance_percent": {"450 nm": 61, "550 nm": 64, "633 nm": 63, "650 nm": 62}, "permittivity_at_633_nm": {"ε1": 12, "ε2": 45}, "interband_ε2": {"0.5 eV": 36, "0.75 eV": 37, "1 eV": 37, "1.25 eV": 32, "1.5 eV": 29, "2 eV": 45, "3 eV": 30, "5 eV": 10}, "colour_CIELAB": {"L*": 84, "a*": -1, "b*": 1, "C*": 2}, "sunlight_absorbed_by_an_opaque_piece_percent": 38, "daylight_through_a_10_nm_film_percent": 9, "width_of_hyperbolic_range_eV": 0.0, "absorption_of_a_small_sphere_in_water_um2_per_um3": {"400 to 700 nm": 7.3, "700 to 1350 nm": 3.4}, "mean_interband_ε2_from_800_to_2500_nm": 34}, "ground_state": {"method": "r²SCAN", "program": "dft", "energy_above_hull_meV_per_atom": 50, "magnetic_order": "none"}, "notes_on_the_results": {"notes": ["The free electrons' plasma energy is 5.30 eV (4.7 along a, 5.2 along b and 6.0 along c). The plasmon is given for light polarised along c, where the crystal conducts best. That polarisation's ε₁ first rises through zero at 1.42 eV, but with an ε₂ of 25 that is too damped to count as a plasmon. The lowest zero that is sharp, or has little loss, is the plasmon at 9.80 eV.", "Up to 8 eV, the mean ε₂ of the transitions between bands has a local peak of 45 at 2.0 eV. For light polarised along c, the ε₂ of the transitions between bands is already over 1 at 0.3 eV, the lowest energy that is looked at, so no onset is given. A clear window, in which it stays under 1 just above the plasmon, is looked for only where the plasmon lies under 5 eV.", "At 633 nm, depending on the polarisation, it reflects 67% along a, 63% along b and 59% along c, a contrast of 8 points.", "Between 0.5 and 5 eV, a small sphere of it in water absorbs with its most prominent peak at 1.48 eV, where its cross-section for each volume is 4.2 μm² per μm³ and ε is 2.3 + 24i for the polarisation that absorbs most. By 5 eV that cross-section has risen further, to 40. The sphere's plasmon needs ε₁ near −3.5 and a small ε₂.", "From 2.22 eV to 3.34 eV, ε₁ is negative for one polarisation and positive for another, and that is the widest of several such stretches. But to count as hyperbolic it has to be larger in size than ε₂ in both, and no such range is 0.05 eV wide. Within that stretch it comes nearest at 3.04 eV, where ε is −9.8 + 35i along a, −7.0 + 29i along b and 3.6 + 25i along c."]}, "run_times": {"this_property": ["r²SCAN single point with independent-particle optics (4 atoms, 1,024 k-points, 72 bands, k·p interpolation between the k-points): 60 s on 4 vCPUs (AMD EPYC)."]}}